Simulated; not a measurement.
{"formula": "Y4C5", "space_group": "Pbam", "property": "lattice thermal conductivity", "of": {"temperature_K": 300}, "method": {"name": "harmonic phonons by finite displacements in r²SCAN", "program": "Our DFT code for the forces and phonopy 4.13 for the interpolation, with our own scripts for the force constants and sums", "known_error": "In our tests of r²SCAN, 11 of 136 crystals with a measured structure had an imaginary mode, and in 7 crystals whose lowest mode was at 20i to 73i cm⁻¹, VASP's lay within 9 cm⁻¹ of it."}, "notes": ["The electrons are smeared by 0.15 eV, which weakens any anomaly that comes from the Fermi surface.", "In a metal an imaginary mode can depend on the functional: in our test on a compound without moments, one of about 70i cm⁻¹ in r²SCAN was a real 75 in PBEsol.", "The k-points can move a metal's low modes far: in our tests a denser mesh raised one by half in one metal, and made a large imaginary one real in another."], "structure": {"cell": {"a": 6.592, "b": 11.964, "c": 3.673}, "sites": [["Y", "4g", 0.1067, 0.1957, 0], ["Y", "4h", 0.2434, 0.9574, 0.5], ["C", "2a", 0, 0, 0], ["C", "4h", 0.0991, 0.656, 0.5], ["C", "4h", 0.1388, 0.7645, 0.5]], "relaxed_in": "r²SCAN", "starting_structure": "a calculated one from the Materials Project"}, "values": {"conductivity_W_per_m_K": null}, "ground_state": {"method": "r²SCAN", "program": "our DFT code", "energy_above_hull_meV_per_atom": 0, "magnetic_order": "none"}, "notes_on_the_results": {"notes": ["No conductivity was calculated, since the Boltzmann equation needs every phonon to be real.", "There are imaginary modes at 2 of the 8 wavevectors that were calculated. The lowest calculated mode is 135i cm⁻¹ at Γ. It has 85% of its kinetic energy on C and 15% on Y, and moves the atoms mostly along a. C moves furthest. So the crystal, as calculated, would distort at 0 K, unless zero-point motion prevents it. Heat can make such a structure stable, which harmonic phonons can't show."]}, "run_times": {"this_property": ["Our DFT code, r²SCAN single point, 81 runs: from 7 s (18 atoms, 192 k-points) to 89 s (36 atoms, 96 k-points) on 16 vCPUs, summing to 56 min.", "phonopy, phonon spectrum and thermal properties from given force constants (18 atoms): 1 s on 4 vCPUs (AMD EPYC).", "phonopy, phonon density of states from given force constants (18 atoms): 1 s on 4 vCPUs (AMD EPYC).", "Together these used 15 vCPU-hours."]}}